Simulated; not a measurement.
{"material": "amorphous SiO₂/largely crystalline HfO₂ with an oxide layer of Tm", "family": "dipole layers between amorphous silica and largely crystalline hafnia", "design": {"dopant": "Tm", "codopant": null, "share": 50}, "added_cations_1e14_per_cm2": {"Tm": 7.26}, "method": "Learned potentials made this structure. NEP89 quenched the two films, and PET-MAD relaxed them, and then, with every mass set to 25 u, melted the middle of the stack at 5000 K, held it at 3200 K for 4.5 ps, cooled it to 1400 K in 9 ps and then to 100 K, and relaxed it. r²SCAN in our DFT code at 500 eV (PAW, Γ point, dipole correction) then relaxed it for up to 12 steps, towards 0.12 eV/Å. Atoms tagged 0 stayed where the potentials put them, and those tagged 2 moved as one body. The undoped stacks' and crystalline oxides' values were calculated beforehand in our DFT code, with the same PAW files. A threshold shift is the vacuum step of a blank, which is the same stack with a layer of HfO₂, less this stack's. The learned potential is poor for open 4f shells, so it melted Lu in place of Tm, and only the DFT relaxation tells the two apart. There Tm is trivalent, with its 4f electrons held in the core, so their levels are left out of the gap.", "check_against_measurements": "This method missed its check: for six elements, differences between mean shifts were 0.32 V off, where 0.25 was allowed and predicting no change gives 0.44. That supports a large change's direction, and not its size. The other quantities are unchecked. No measured shift was compared for Tm.", "limits": "There is no silicon channel, gate metal or fixed charge, and the layer was put at the interface by hand. The potentials have no explicit long-range electrostatics. PET-MAD's energies favour large dipoles more than r²SCAN's do, so it probably exaggerates differences between layers. The slab's free faces can set its gap. The melt's height is fixed by an assumed volume for each oxide, which the added thickness mostly repeats.", "note": "This is one small glass. Its step scatters from glass to glass by 0.6 to 1.2 V, depending on the layer, so only the mean of many is a prediction. A state's shares are as our DFT code divides it among the atoms, and another division would give other shares.", "caution": "Some of these results are doubtful; see the notes after them.", "zero_of_the_shifts": "The blank only adds HfO₂ to HfO₂, which should shift nothing, yet its vacuum step lies 0.26 ± 0.05 V from that of the stack with no layer, for an unknown cause. So the zero of these shifts is unsure by about that much, and those from the blank were mostly more negative than the measured ones.", "threshold_shift_of_all_cells_V": {"mean": -0.266, "standard_error": 0.083, "cells": 126, "mean_from_the_stack_with_no_layer": -0.01}, "r2SCAN": {"vacuum_step_hafnia_less_silica_eV": -2.232, "slab_gap_eV": 3.838, "highest_filled_state_shares": {"O": 0.95, "Si": 0.02, "Hf": 0.01, "Tm": 0.02}, "lowest_empty_state_shares": {"O": 0.39, "Si": 0.0, "Hf": 0.61, "Tm": 0.0}, "threshold_shift_V": 1.13, "largest_force_left_eV_per_angstrom": 0.329, "dopants": {"Tm": {"effective_coordination_number": 5.04, "oxygen_bond_angstrom": 2.216, "share_of_its_oxygens_on_Si": 0.59, "share_of_its_oxygens_on_Hf": 0.55}}, "Si_O_Si_bridges": 38, "oxygens_on_one_Si": 21, "O_O_bonds": 0}, "structure_from_the_learned_potentials": {"cell_angstrom": [10.5, 10.5, 29.0], "elements": "O Si O Si O O Si Si O Si O Si O O O O Si O O O O Si Si O O O Si O O O O O Si O O O O Si O O O O Si O O Si Si Si O O O Si O O Si O O O O O O Si Si O O O O O Si Si Si Si O O O O O Hf O Hf O Hf O O O O Hf O O O Hf O O O Hf Hf O O O O O Hf O O O Hf O O O O O Hf Hf Hf Hf Hf Hf O O Hf O O O O Hf Hf O Hf O O Hf O Hf O O O O Hf Hf Hf O O O O Tm Tm O Tm O O O Tm O Tm O O O O O Tm O Tm Tm O", "tags": "11000111100000111010100001100110101010001001010000001100100111111111110012121112111122121221121111122122122212211212212221221212222211112212121111111111111111111111", "positions_angstrom": [[3.864, 10.221, 18.174], [7.695, 1.249, 16.449], [5.775, 4.204, 5.562], [0.482, 7.724, 6.205], [7.397, 4.171, 7.572], [2.958, 3.763, 9.989], [5.628, 0.969, 9.95], [4.391, 7.581, 11.59], [6.363, 4.285, 12.434], [7.151, 4.893, 6.125], [1.87, 5.605, 8.441], [2.647, 4.184, 8.451], [4.549, 8.046, 6.463], [10.038, 4.964, 7.437], [6.52, 2.325, 9.548], [7.284, 5.079, 10.129], [6.413, 6.41, 9.788], [0.224, 9.252, 5.661], [7.454, 7.686, 9.816], [6.677, 8.81, 7.576], [4.768, 1.585, 11.252], [1.114, 0.074, 6.114], [10.056, 5.0, 5.806], [2.691, 8.866, 8.366], [0.391, 0.531, 7.482], [1.0, 5.426, 12.345], [2.285, 6.391, 12.88], [0.072, 7.45, 7.781], [1.223, 1.496, 5.332], [10.246, 5.98, 9.992], [0.495, 2.188, 12.016], [8.544, 4.627, 5.301], [3.407, 9.672, 9.608], [0.797, 4.043, 5.325], [3.52, 5.375, 13.142], [3.434, 2.932, 5.617], [6.814, 10.289, 9.818], [5.918, 7.465, 7.094], [4.088, 4.281, 7.716], [10.306, 6.548, 5.323], [2.768, 7.31, 11.639], [8.363, 1.619, 7.667], [0.286, 5.98, 8.461], [8.454, 2.87, 11.265], [2.669, 10.062, 6.167], [10.119, 6.105, 11.603], [9.507, 0.617, 8.289], [7.537, 9.067, 8.922], [5.611, 6.534, 8.387], [2.092, 7.518, 6.153], [8.942, 9.605, 8.394], [4.738, 3.371, 6.519], [8.96, 0.516, 12.204], [9.848, 1.205, 9.769], [7.131, 2.637, 8.057], [1.788, 3.089, 7.579], [8.938, 5.122, 12.18], [5.706, 2.26, 7.29], [6.842, 6.506, 6.157], [7.978, 8.721, 14.261], [2.301, 10.235, 10.593], [9.607, 1.7, 11.292], [7.341, 8.018, 15.616], [5.173, 6.286, 10.864], [6.18, 8.813, 16.415], [4.414, 0.345, 9.027], [5.032, 7.606, 13.052], [0.078, 9.505, 14.451], [0.184, 1.457, 16.178], [7.71, 4.277, 11.499], [1.808, 2.898, 5.941], [3.081, 8.616, 6.801], [10.495, 8.15, 18.743], [2.066, 8.931, 23.695], [5.609, 2.539, 19.179], [5.566, 8.929, 23.691], [5.588, 5.279, 20.078], [1.945, 9.247, 18.441], [0.492, 5.208, 17.902], [3.817, 2.532, 23.257], [2.008, 2.559, 19.264], [3.807, 1.389, 19.336], [2.316, 7.609, 19.512], [3.686, 5.056, 17.891], [3.819, 4.001, 21.866], [7.318, 4.0, 21.875], [3.415, 2.326, 15.099], [2.075, 6.488, 23.639], [3.292, 0.528, 13.987], [0.316, 4.004, 21.878], [7.315, 2.527, 23.261], [7.211, 0.414, 17.823], [7.56, 8.387, 18.973], [9.065, 6.487, 23.646], [3.795, 6.206, 19.563], [0.208, 1.551, 19.56], [0.108, 2.628, 17.334], [6.933, 6.514, 15.227], [2.049, 5.159, 20.074], [2.07, 3.68, 23.687], [7.32, 1.275, 21.675], [5.712, 9.299, 18.294], [3.824, 6.53, 21.681], [0.308, 1.278, 21.68], [1.938, 3.616, 15.61], [5.569, 5.119, 22.163], [0.314, 9.25, 21.881], [7.319, 6.528, 21.684], [9.063, 5.728, 19.983], [3.815, 9.249, 21.874], [9.064, 3.679, 23.695], [0.463, 6.377, 19.558], [2.05, 3.844, 17.66], [3.817, 7.781, 23.267], [8.896, 0.016, 14.056], [0.316, 7.783, 23.274], [9.066, 5.12, 22.171], [2.118, 0.156, 20.064], [5.567, 1.236, 23.627], [7.316, 7.78, 23.271], [3.815, 1.275, 21.675], [8.988, 0.087, 19.948], [7.318, 9.247, 21.876], [5.568, 6.485, 23.64], [9.113, 9.382, 18.111], [0.314, 2.532, 23.265], [5.669, 0.082, 20.0], [5.567, 10.363, 22.158], [0.318, 6.53, 21.689], [9.064, 8.931, 23.699], [2.064, 10.367, 22.164], [5.564, 3.678, 23.688], [7.187, 6.423, 19.463], [4.945, 3.714, 15.259], [9.245, 0.51, 16.465], [2.221, 8.561, 16.689], [2.064, 1.24, 23.631], [9.064, 10.367, 22.164], [7.334, 1.585, 19.649], [2.069, 5.12, 22.165], [10.073, 1.97, 14.73], [9.062, 1.237, 23.638], [9.01, 2.642, 19.533], [3.714, 2.401, 17.319], [9.144, 4.466, 16.937], [5.54, 3.872, 17.372], [9.929, 7.489, 12.332], [9.998, 7.344, 14.436], [7.585, 2.793, 16.862], [0.372, 0.093, 18.176], [9.899, 5.133, 15.056], [4.249, 3.805, 11.604], [1.728, 7.272, 14.114], [0.595, 3.704, 13.82], [7.227, 0.853, 14.995], [4.489, 8.764, 10.487], [7.286, 5.293, 17.841], [5.179, 7.539, 18.953], [1.662, 0.88, 15.954], [2.145, 9.415, 14.856], [8.76, 8.056, 16.516], [2.605, 1.151, 12.044], [5.529, 5.632, 13.967], [2.903, 2.966, 13.175]]}, "structure_after_r2SCAN": {"cell_angstrom": [10.5, 10.5, 29.0], "elements": "O Si O Si O O Si Si O Si O Si O O O O Si O O O O Si Si O O O Si O O O O O Si O O O O Si O O O O Si O O Si Si Si O O O Si O O Si O O O O O O Si Si O O O O O Si Si Si Si O O O O O Hf O Hf O Hf O O O O Hf O O O Hf O O O Hf Hf O O O O O Hf O O O Hf O O O O O Hf Hf Hf Hf Hf Hf O O Hf O O O O Hf Hf O Hf O O Hf O Hf O O O O Hf Hf Hf O O O O Tm Tm O Tm O O O Tm O Tm O O O O O Tm O Tm Tm O", "tags": "11000111100000111010100001100110101010001001010000001100100111111111110012121112111122121221121111122122122212211212212221221212222211112212121111111111111111111111", "positions_angstrom": [[4.282, 10.139, 17.872], [8.059, 1.125, 16.172], [5.775, 4.204, 5.562], [0.482, 7.724, 6.205], [7.397, 4.171, 7.572], [2.995, 3.726, 9.967], [5.647, 0.94, 9.899], [4.344, 7.653, 11.554], [6.451, 4.238, 12.373], [7.151, 4.893, 6.125], [1.87, 5.605, 8.441], [2.647, 4.184, 8.451], [4.549, 8.046, 6.463], [10.038, 4.964, 7.437], [6.525, 2.325, 9.55], [7.271, 5.056, 10.076], [6.468, 6.439, 9.776], [0.224, 9.252, 5.661], [7.527, 7.682, 9.787], [6.677, 8.81, 7.576], [4.808, 1.526, 11.195], [1.114, 0.074, 6.114], [10.056, 5.0, 5.806], [2.691, 8.866, 8.366], [0.391, 0.531, 7.482], [1.059, 5.279, 12.175], [2.373, 6.223, 12.611], [0.072, 7.45, 7.781], [1.223, 1.496, 5.332], [10.194, 5.917, 9.945], [0.62, 2.274, 11.893], [8.544, 4.627, 5.301], [3.419, 9.671, 9.567], [0.797, 4.043, 5.325], [3.653, 5.263, 12.824], [3.434, 2.932, 5.617], [6.821, 10.277, 9.812], [5.918, 7.465, 7.094], [4.088, 4.281, 7.716], [10.306, 6.548, 5.323], [2.775, 7.172, 11.362], [8.363, 1.619, 7.667], [0.286, 5.98, 8.461], [8.566, 2.922, 11.23], [2.669, 10.062, 6.167], [10.191, 6.073, 11.54], [9.507, 0.617, 8.289], [7.537, 9.067, 8.922], [5.611, 6.534, 8.387], [2.092, 7.518, 6.153], [8.942, 9.605, 8.394], [4.738, 3.371, 6.519], [9.224, 0.501, 12.076], [9.926, 1.285, 9.695], [7.131, 2.637, 8.057], [1.788, 3.089, 7.579], [8.92, 5.249, 12.136], [5.706, 2.26, 7.29], [6.842, 6.506, 6.157], [8.348, 8.676, 14.007], [2.288, 10.147, 10.564], [9.731, 1.769, 11.209], [7.615, 7.969, 15.286], [5.39, 6.457, 11.024], [6.499, 8.821, 16.075], [4.412, 0.353, 8.976], [4.589, 7.829, 13.142], [0.547, 9.352, 14.364], [0.714, 1.121, 16.106], [7.788, 4.311, 11.451], [1.808, 2.898, 5.941], [3.081, 8.616, 6.801], [10.958, 8.07, 18.267], [2.485, 8.812, 23.308], [6.014, 2.461, 18.935], [5.985, 8.81, 23.304], [5.992, 5.173, 19.703], [2.41, 9.14, 17.975], [0.923, 5.116, 17.589], [4.236, 2.412, 22.87], [2.438, 2.458, 19.057], [4.223, 1.304, 19.018], [2.738, 7.538, 19.128], [4.108, 4.989, 17.54], [4.238, 3.882, 21.479], [7.737, 3.88, 21.488], [3.714, 2.139, 14.875], [2.494, 6.369, 23.252], [3.6, 0.44, 13.656], [0.735, 3.885, 21.491], [7.735, 2.408, 22.874], [7.523, 0.298, 17.52], [7.954, 8.306, 18.677], [9.485, 6.368, 23.259], [4.216, 6.14, 19.185], [0.637, 1.43, 19.176], [0.558, 2.429, 17.162], [7.095, 6.518, 14.871], [2.471, 5.072, 19.686], [2.489, 3.56, 23.3], [7.739, 1.155, 21.288], [6.09, 9.21, 17.974], [4.244, 6.41, 21.293], [0.728, 1.159, 21.293], [2.304, 3.5, 15.468], [5.988, 4.999, 21.776], [0.733, 9.13, 21.494], [7.738, 6.408, 21.297], [9.484, 5.643, 19.565], [4.234, 9.13, 21.487], [9.483, 3.559, 23.308], [0.892, 6.324, 19.176], [2.478, 3.76, 17.449], [4.237, 7.661, 22.88], [9.378, -0.077, 13.892], [0.735, 7.663, 22.887], [9.485, 5.0, 21.783], [2.451, 0.008, 19.669], [5.986, 1.116, 23.24], [7.735, 7.66, 22.884], [4.234, 1.155, 21.288], [9.476, -0.03, 19.534], [7.737, 9.127, 21.489], [5.987, 6.366, 23.253], [9.48, 9.24, 17.766], [0.734, 2.412, 22.878], [6.084, -0.02, 19.666], [5.986, 10.244, 21.77], [0.737, 6.411, 21.302], [9.483, 8.811, 23.312], [2.484, 10.247, 21.776], [5.983, 3.558, 23.3], [7.578, 6.331, 19.089], [5.226, 3.68, 15.03], [9.553, 0.331, 16.24], [2.936, 8.362, 16.323], [2.484, 1.12, 23.244], [9.484, 10.248, 21.777], [7.737, 1.513, 19.271], [2.488, 5.001, 21.778], [10.61, 1.696, 14.627], [9.481, 1.117, 23.251], [9.433, 2.545, 19.239], [4.14, 2.312, 17.117], [9.546, 4.274, 16.818], [5.922, 3.776, 17.091], [10.198, 7.471, 12.24], [10.291, 7.218, 14.338], [7.963, 2.636, 16.706], [0.841, 0.02, 17.612], [10.182, 4.965, 14.938], [4.443, 3.699, 11.452], [1.936, 6.998, 13.951], [0.908, 3.569, 13.746], [7.65, 0.836, 14.685], [4.522, 8.796, 10.435], [7.658, 5.193, 17.493], [5.623, 7.4, 18.546], [2.257, 0.756, 15.75], [2.748, 9.08, 14.414], [9.013, 7.892, 16.233], [2.65, 1.165, 11.868], [5.548, 5.571, 13.859], [3.063, 2.897, 13.081]]}, "notes_on_the_results": {"known_limit": "Where our DFT code holds a lanthanide's 4f shell in the core, it uses pslibrary's PAW files with an added f projector. That projector was set by agreement with VASP, so a repeat in VASP isn't wholly independent. "}, "run_times": ["melt and quench of 2 cells with the learned potential PET-MAD, 64 runs (164 atoms): 2,026 to 4,630 s each on 4 vCPUs (AMD EPYC, Intel Xeon).", "r²SCAN relaxation in our DFT code, 127 runs (164 atoms): 117 to 1,345 s each on 16 vCPUs (AMD EPYC, Intel Xeon).", "HSE06 single point in our DFT code, 4 runs (164 atoms): 503 to 930 s each on 16 vCPUs (AMD EPYC, Intel Xeon)."]}